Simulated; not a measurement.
{"formula": "Li3Y2BiSe6", "space_group": "C2/m", "property": "band gap", "method": {"name": "HSE06, without phonons or spin–orbit coupling, but for the values that name the coupling", "program": "dft", "known_error": "In our tests on 56 compounds of Tl, Pb or Bi, HSE06 without spin–orbit coupling missed the measured gap by 0.5 eV on average, and was usually too wide."}, "notes": ["HSE06's band edges were sought on its k-mesh, at points where the ground state's bands lie at or near their edges, and where its own levels pointed to a narrower gap. So a place that symmetry doesn't fix is usually taken from those bands, and is only rough.", "The change that spin–orbit coupling makes to the gap is from HSE06 made self-consistent with it.", "In our tests on 16 gaps under 4 eV, HSE06 with the coupling was 0.2 eV narrower than measured on average, and it can be 1 eV narrower in an ionic crystal.", "Coordinates of k are in the reciprocal axes of the conventional cell."], "structure": {"cell": {"a": 7.082, "b": 12.271, "c": 6.935, "beta": 109.9}, "sites": [["Li", "2a", 0, 0, 0], ["Li", "4g", 0, 0.3404, 0], ["Y", "4h", 0, 0.1674, 0.5], ["Bi", "2d", 0, 0.5, 0.5], ["Se", "4i", 0.2453, 0, 0.7548], ["Se", "8j", 0.2454, 0.1696, 0.2454]], "relaxed_in": "r²SCAN", "starting_structure": "a calculated one from the Alexandria database"}, "values": {"band_gap_eV": 2.9, "gap_type": "indirect", "valence_top_at": "near k = (0.22, 0.17, 0.19)", "conduction_bottom_at": "zone-boundary point k = (0, 1, 0)", "least_direct_gap_eV": 3.21, "least_direct_gap_at": "zone-boundary point k = (0, 1, 0)", "band_gap_with_spin_orbit_eV": 2.37, "least_direct_gap_with_spin_orbit_eV": 2.51}, "ground_state": {"method": "r²SCAN", "program": "dft", "energy_above_hull_meV_per_atom": 4, "band_gap_eV": 2.55, "band_gap_with_spin_orbit_eV": 2.09, "magnetic_order": "none"}, "run_times": {"this_property": ["HSE06 single point with band energies, 2 runs (12 atoms): 18 s (18 k-points, bands at 3 k-points) and 51 s (36 k-points, bands at 4 k-points) on 16 vCPUs (Intel Xeon).", "HSE06+SOC single point with band energies (12 atoms, 18 k-points, bands at 3 k-points): 59 s on 16 vCPUs (AMD EPYC).", "Together these used 34 vCPU-minutes."]}}